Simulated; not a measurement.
{"formula": "Ba2BiCmO6", "space_group": "P2_1/c", "property": "lattice thermal conductivity", "of": {"temperature_K": 300}, "method": {"name": "the phonons' Boltzmann equation with three-phonon, four-phonon and isotope scattering but none by spins, and wave-like tunnelling between branches, on forces from r²SCAN", "program": "The DFT code, phono3py 4.13 and FourPhonon 1.3, with our own scripts for the force constants"}, "notes": ["The crystal is taken as perfectly ordered, and any mixing of its elements on one kind of site, as in a solid solution, would usually lower the conductivity, and greatly if their masses differ widely.", "The conductivity is a mean over directions, for the perfect lattice as it is at 0 K, whether or not that survives to this temperature.", "The force constants were fitted to the forces in 36 randomly displaced supercells, with Born charges found by perturbation theory with PBEsol+U, on the crystal as relaxed in that, with a U of 4 eV on Cm.", "The strongest bonds set the cubic forces' share, which says little of a loosely held atom.", "The carriers' medians are weighted by the heat that each mode carries, and that of the free path needn't be the product of the other two. These medians follow whichever modes still carry the heat, so more scattering can raise them.", "Branches are counted from the lowest at each wavevector.", "The phonons' mesh has 405 wavevectors, and a listed mode's share of the heat is that of all its equivalent wavevectors together. The modes nearest Γ also stand for the longer waves that the mesh misses, so their shares, and those of the lowest frequencies, depend on the mesh. The four-phonon rates are sampled at random, so the lifetime and share of a mode that is scattered mostly that way can be far off.", "Tunnelling between branches is in the conductivity, and is left out of the shares of the heat and of the medians.", "An element's sites are numbered in the order in which the structure lists them.", "The heat capacity and the diffusivity too are the vibrations' alone.", "Cm is taken as one isotope, and the defects that radioactive decay leaves in a real crystal, which lower its conductivity, are left out.", "Wavevectors q are in the reciprocal axes of the conventional cell.", "The vibrations are calculated without spin–orbit coupling, which can shift them with such heavy atoms.", "We haven't tested the vibrations of any compound of Np, Pu, Am or Cm against measurement.", "The remaining notes are on the crystal's structure and ground state.", "Nearly all the compounds of Cm from which the hull is built are copies of like elements' compounds, so a missing competing phase is likelier than usual.", "The ground state's band edges weren't searched for again with spin–orbit coupling, so its gap with that may be too wide. The ground state's two gaps alone don't show whether spin–orbit coupling has inverted the bands.", "With spin–orbit coupling a gap in r²SCAN is usually too narrow, unless the bands are inverted, so it needn't be nearer the real one than the gap without.", "r²SCAN can choose the wrong magnetic order, or give one to a crystal that really has none."], "caution": "Some of these results are doubtful; see the notes after them.", "structure": {"cell": {"a": 6.189, "b": 6.148, "c": 10.637, "beta": 125.28}, "sites": [["Ba", "4e", 0.2435, 0.0096, 0.7488], ["Bi", "2a", 0, 0, 0], ["Cm", "2d", 0.5, 0, 0.5], ["O", "4e", 0.1895, 0.2453, 0.464], ["O", "4e", 0.2155, 0.7285, 0.4641], ["O", "4e", 0.3058, 0.006, 0.2392]], "relaxed_in": "r²SCAN", "starting_structure": "a guess, made by putting other elements into another crystal's structure, with its cell estimated from like compounds, by learned potentials and a fit to DFT's volumes"}, "values": {"conductivity_W_per_m_K": 1.6, "conductivity_by_axis_W_per_m_K": {"a": 1.7, "b": 1.7, "c": 1.4}, "principal_conductivities_W_per_m_K": [1.3, 1.7, 1.7], "isotopically_pure_conductivity_W_per_m_K": 1.6, "conductivity_in_100_nm_grains_W_per_m_K": 1.4, "conductivity_by_axis_within_one_100_nm_grain_W_per_m_K": {"a": 1.6, "b": 1.6, "c": 1.3}, "frequency_below_which_heat_is_carried_in_100_nm_grains_cm-1": {"50%": 72, "90%": 280}, "percent_of_heat_by_the_lowest_three_branches_in_100_nm_grains": 39, "lattice_thermal_diffusivity_mm2_per_s": 0.72, "isochoric_heat_capacity_MJ_per_m3_K": 2.17, "heat_carriers": {"median_free_path_nm": 4.6, "median_speed_km_per_s": 1.8, "median_lifetime_ps": 2.7, "percent_of_heat_capacity_that_carries_half_the_heat": 3.0}, "frequency_below_which_heat_is_carried_cm-1": {"50%": 63, "90%": 268}, "percent_of_heat_by_frequency_cm-1": {"0 to 50": 39, "50 to 100": 27, "100 to 150": 17, "150 to 200": 3, "200 to 250": 2, "250 to 300": 4, "300 to 350": 2, "350 to 400": 1, "over 400": 4}, "percent_of_heat_by_branch": {"1": 17, "2": 20, "3": 7, "4": 7, "5": 2, "6": 1, "7 to 60": 46}, "modes_that_carry_the_most_heat": [{"branch": 3, "at": "q = (0, 1/9, 0)", "equivalent_wavevectors": 2, "frequency_cm-1": 29, "speed_km_per_s": 4.7, "lifetime_ps": 16, "percent_of_heat": 3.0}, {"branch": 2, "at": "q = (1/9, 1/9, 0)", "equivalent_wavevectors": 4, "frequency_cm-1": 25, "speed_km_per_s": 2.6, "lifetime_ps": 20, "percent_of_heat": 2.1}, {"branch": 1, "at": "q = (1/9, 1/9, −1/5)", "equivalent_wavevectors": 4, "frequency_cm-1": 23, "speed_km_per_s": 2.5, "lifetime_ps": 16, "percent_of_heat": 1.6}, {"branch": 2, "at": "q = (1/9, 1/9, −1/5)", "equivalent_wavevectors": 4, "frequency_cm-1": 24, "speed_km_per_s": 2.6, "lifetime_ps": 13, "percent_of_heat": 1.4}, {"branch": 2, "at": "q = (0, 1/9, 0)", "equivalent_wavevectors": 2, "frequency_cm-1": 15, "speed_km_per_s": 2.6, "lifetime_ps": 24, "percent_of_heat": 1.4}, {"branch": 1, "at": "q = (0, 1/9, 1/5)", "equivalent_wavevectors": 4, "frequency_cm-1": 24, "speed_km_per_s": 2.4, "lifetime_ps": 11, "percent_of_heat": 1.0}, {"branch": 2, "at": "q = (0, 1/9, 1/5)", "equivalent_wavevectors": 4, "frequency_cm-1": 28, "speed_km_per_s": 2.7, "lifetime_ps": 7.9, "percent_of_heat": 1.0}, {"branch": 4, "at": "q = (1/9, 1/9, 0)", "equivalent_wavevectors": 4, "frequency_cm-1": 45, "speed_km_per_s": 4.1, "lifetime_ps": 3.4, "percent_of_heat": 0.9}], "heat_capacity_weighted_anharmonic_linewidth_percent_of_frequency": 4.4, "cubic_forces_at_classical_thermal_displacements_percent_of_harmonic": 17, "four_phonon_percent_of_heat_carrying_phonons_scattering": 19, "tunnelling_percent_of_conductivity": 24}, "ground_state": {"method": "r²SCAN", "program": "dft", "energy_above_hull_meV_per_atom": 0, "magnetic_order": "antiferromagnetic"}, "notes_on_the_results": {"notes": ["The direction of the lowest principal value lies 1° from the normal to a and b.", "The forces are those of the antiferromagnetic state that was calculated, at 0 K. Its spins then have less symmetry than the crystal, so the fit averages the force constants over their domains, and misses the harmonic forces by 0.6%. Heat that the spins carry is left out, and so is their scattering of phonons. That scattering would lower the lattice's part, above all where the spins are disordered. In our test at 300 K, MnF₂, MnO and MnTe, and NiO and Fe₂O₃ with a U, came out at 0.7 to 1.4 times their measured conductivities, but Cr₂O₃ at 3.4 times.", "The conductivity would be 21% higher without four-phonon scattering, and 1% lower in the relaxation-time approximation.", "Our own correction for the longest sound waves, which phono3py's mesh samples poorly, gives 6% of the conductivity.", "The grains' walls are taken to scatter every phonon. The conductivity in grains includes 0.38 W/(m K) of tunnelling, which was calculated again with the walls' scattering added to the modes' widths. The values by axis within one grain include tunnelling.", "Tunnelling isn't calculated again for the mean values without four-phonon scattering and with one isotope of each element, but is held at 0.38 W/(m K).", "By the fitted force constants, the lowest optical mode at Γ is 29 cm⁻¹, with 54% of its kinetic energy on Ba and 46% on O (23% on O2 and 22% on O1); and the lowest mode of the waves that double the cell, at q = (0, 0, 1/2), is 25 cm⁻¹, moving the atoms mostly along b, with 48% of its kinetic energy on Ba, 34% on O (17% on O2 and 16% on O1) and 12% on Cm. Under 40 cm⁻¹ the fit can be off by tens of cm⁻¹, and can hide a weak instability. A mode can be low because its atoms are heavy, so these shares needn't show which atom is held most loosely.", "At 300 K its phonons are strongly damped. Heat then also shifts their frequencies, which is left out, and can change the value by a third or more.", "A separate calculation of its harmonic spectrum, by frozen waves, found no imaginary mode at its own wavevectors.", "The remaining notes are on the crystal's structure and ground state.", "At its size, the gap in r²SCAN is typically 20 to 40% too narrow, by our tests, and can be under half the real one."], "on_the_method": {"known_error": "In our test of r²SCAN near 300 K on 7 crystals with such strongly damped phonons, it was typically a factor of 1.4 from the measured value, and mostly too low. None of those was a metal or a magnet, or held hydrogen."}}, "run_times": {"this_property": ["Drawing of randomly displaced supercells: 3 s on 4 vCPUs (AMD EPYC).", "r²SCAN single point, 38 runs (spin-polarised): from 3.2 min (160 atoms, 2 k-points) to 2.7 h (200 atoms, 4 k-points) on 16 vCPUs (Intel Xeon), summing to 16 h.", "r²SCAN single point, 2 runs (200 atoms, 2×2×2 k-mesh, spin-polarised): 19 to 30 min each on 32 vCPUs (Intel Xeon).", "PBEsol+U single point, 2 runs (40 atoms, spin-polarised): 46 s (16 k-points) and 90 s (54 k-points) on 16 vCPUs (Intel Xeon).", "PBEsol+U relaxation (40 atoms, 16 k-points, spin-polarised, 13 steps): 11 min on 16 vCPUs (Intel Xeon).", "PBEsol+U single point with band energies, 2 runs (40 atoms, 54 k-points, spin-polarised): 2.9 min (bands at 33 k-points) and 13 min (bands at 100 k-points) on 16 vCPUs (Intel Xeon).", "PBEsol+U DFPT permittivity and Born charges with their ground state (40 atoms, 36 k-points, 6×6×6 k-mesh for the field's response in a reduced basis, spin-polarised): 13 min on 32 vCPUs (AMD EPYC).", "phono3py and FourPhonon, phonon Boltzmann transport with three-phonon scattering and randomly sampled four-phonon processes, after a fit of force constants to given forces (20 atoms, 405 three-phonon q-points): 6.6 min on 16 vCPUs (AMD EPYC).", "Together these used 305 vCPU-hours."]}}